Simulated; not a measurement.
{"formula": "Sr2SnSeS3", "space_group": "Ama2", "property": "relaxed structure and formation energy", "method": {"name": "r²SCAN+rVV10", "program": "dft", "known_error": "On compounds with a large volume per atom in our tests, it missed measured formation enthalpies by 0.06 eV per atom and volumes by 1.7% on average. Its competing phases and elements may have used one too. Put on one zero, their energies agreed within 0.13 meV per atom in nine of ten, but about one magnetic run in fifty ended in another state."}, "notes": ["A learned potential took the relaxation's first steps, and DFT finished it. No distortion of lower symmetry was looked for, except any that an order of spins or orbitals brings, so the crystal may be unstable against one.", "The values with spin–orbit coupling rest on a further run, with no atom moved. All the others leave it out.", "The hull is built from a list of measured and predicted phases of these elements, in the same method. Most of those were relaxed by a learned potential and then loosely by DFT, which in a few left the potential's cell as it was.", "A label such as Sr1 counts that element's sites, in the structure's order.", "Our list of phases has no other structure of this formula, so none was compared.", "The gap in r²SCAN+rVV10 is typically 20 to 30% too narrow, by our tests."], "values": {"formation_energy_eV_per_atom": -1.598, "energy_above_hull_meV_per_atom": 42, "cohesive_energy_eV_per_atom": 4.35, "band_gap_eV": 2.62, "gap_is_direct": false, "least_direct_gap_eV": 2.81, "density_g_per_cm3": 4.02, "volume_Å3_per_atom": 27.69, "magnetic_order": "none", "formation_energy_with_spin_orbit_eV_per_atom": -1.597, "band_gap_with_spin_orbit_eV": 2.61, "least_direct_gap_with_spin_orbit_eV": 2.75, "dimensions_of_bonding": 3, "is_polar": true, "nearest_neighbours_Å": {"Sn–S": 2.4, "Sn–Se": 2.56, "Sr–Se": 2.99, "Sr–S": 3.02}, "neighbours": {"Sr1": "6 S (2 at 3.03, 2 at 3.06 and 2 at 3.68 Å) and 2 Se at 3.05 Å [distorted SrS₆Se₂ triangular dodecahedron]", "Sr2": "1 Se at 2.99 Å and 6 S at 3.02 to 3.42 Å [1 more Se at 3.92 Å]", "Sn": "3 S at 2.40 Å and 1 Se at 2.56 Å [SnS₃Se tetrahedron, angles 106 to 114°]", "Se": "1 Sn at 2.56 Å and 3 Sr (1 at 2.99 and 2 at 3.05 Å)", "S1": "1 Sn at 2.40 Å and 4 Sr (2 at 3.06, 1 at 3.11 and 1 at 3.33 Å)", "S2": "1 Sn at 2.40 Å and 4 Sr (2 at 3.02 to 3.03 and 2 at 3.42 to 3.68 Å)"}, "shortest_distances_of_other_pairs_Å": {"Sr–Sn": 3.68}, "lowest_mixture_of_other_formulas": [{"formula": "SrS", "space_group": "Fm-3m", "share_of_atoms": 0.429, "formation_energy_eV_per_atom": -2.489, "structure_is_from": "the Materials Project"}, {"formula": "SrSnS3", "space_group": "Pnma", "share_of_atoms": 0.357, "formation_energy_eV_per_atom": -1.339, "structure_is_from": "the Materials Project"}, {"formula": "SnSe2", "space_group": "P-3m1", "share_of_atoms": 0.214, "formation_energy_eV_per_atom": -0.443, "structure_is_from": "the Materials Project"}], "energy_above_that_mixture_meV_per_atom": 42}, "structure": {"cell": {"a": 9.982, "b": 10.459, "c": 7.426}, "sites": [["Sr", "4a", 0, 0, 0], ["Sr", "4b", 0.25, 0.1976, 0.4287], ["Sn", "4b", 0.25, 0.2711, 0.9441], ["Se", "4b", 0.25, 0.0567, 0.7784], ["S", "4b", 0.25, 0.4383, 0.7232], ["S", "8c", 0.0549, 0.2684, 0.1337]], "relaxed_in": "r²SCAN+rVV10", "before_relaxation": {"source": "a calculated one, made by putting other elements into a structure from the Materials Project or the Crystallography Open Database and relaxing it with the learned potential PET-OMat", "space_group": "Ama2", "cell": {"a": 10.234, "b": 10.619, "c": 7.465}, "sites": [["Sr", "4a", 0, 0, 0], ["Sr", "4b", 0.25, 0.1924, 0.4261], ["Sn", "4b", 0.25, 0.2694, 0.944], ["Se", "4b", 0.25, 0.0552, 0.78], ["S", "4b", 0.25, 0.4327, 0.7171], ["S", "8c", 0.059, 0.2643, 0.1363]]}}, "notes_on_the_results": {"notes": ["Through its 2 Se and 6 S, Sr1 shares faces with 2 Sr, edges with 6 Sr and 2 Sn, and corners with 4 Sr and 4 Sn. Through its 1 Se and 6 S, Sr2 shares faces with 2 Sr, edges with 4 Sr and 2 Sn, and corners with 6 Sr and 3 Sn. Through its 1 Se and 3 S, Sn shares edges with 4 Sr, and corners with 7 Sr.", "The formation energy is relative to fcc Sr (ferromagnetic in r²SCAN+rVV10, unlike the real metal; the moments lower that metal by about 8 meV per Sr atom), grey Sn, trigonal Se and orthorhombic S₈.", "No moments survive from a start with parallel spins.", "The band gap is indirect, from the zone-boundary point k = (0, 1, 0) to Γ. The least direct gap lies at Γ. Here k is in the reciprocal axes of the conventional cell."]}, "run_times": {"relaxation_and_ground_state": ["The learned potential PET-MAD, first guess at the structure, which DFT may not use (14 atoms): 14 s on 4 vCPUs (Intel Xeon).", "r²SCAN+rVV10 single point, 3 runs (14 atoms): from 15 s (18 k-points) to 33 s (96 k-points) on 4 vCPUs (AMD EPYC), summing to 77 s.", "r²SCAN+rVV10 relaxation (14 atoms, 32 k-points, 6 steps): 9 s on 16 vCPUs (AMD EPYC).", "r²SCAN+rVV10 single point with band energies (14 atoms, 32 k-points, bands at 54 k-points): 20 s on 16 vCPUs (AMD EPYC).", "r²SCAN+rVV10 single point with band energies (14 atoms, 32 k-points, bands at 18 k-points): 22 s on 4 vCPUs (AMD EPYC).", "r²SCAN+rVV10+SOC single point with band energies (14 atoms, 18 k-points, bands at 10 k-points): 19 s on 16 vCPUs (AMD EPYC).", "Together these used 20 vCPU-minutes."]}}